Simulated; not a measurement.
{"formula": "AgInMoO5", "space_group": "C2/c", "property": "lattice thermal conductivity", "of": {"temperature_K": 300}, "method": {"name": "harmonic phonons by finite displacements in r²SCAN", "program": "Our DFT code for the forces and phonopy 4.13 for the interpolation, with our own scripts for the force constants and sums", "known_error": "In our tests of r²SCAN, 11 of 136 crystals with a measured structure had an imaginary mode, and in 7 crystals whose lowest mode was at 20i to 73i cm⁻¹, VASP's lay within 9 cm⁻¹ of it."}, "notes": ["The remaining notes are on the crystal's structure and ground state.", "r²SCAN puts Cu's and Ag's filled d levels too high, so such a compound's gap is typically 0.8 to 1.5 eV too narrow, and can close."], "caution": "Some of these results are doubtful; see the notes after them.", "values": {"conductivity_W_per_m_K": null}, "structure": {"cell": {"a": 7.357, "b": 9.338, "c": 7.461, "beta": 111.31}, "sites": [["Ag", "4e", 0, 0.3188, 0.25], ["In", "4a", 0, 0, 0], ["Mo", "4e", 0, 0.665, 0.25], ["O", "4e", 0, 0.0813, 0.25], ["O", "8f", 0.1025, 0.2207, 0.6234], ["O", "8f", 0.1816, 0.4436, 0.9167]], "relaxed_in": "r²SCAN", "starting_structure": "a calculated one from the Alexandria database"}, "ground_state": {"method": "r²SCAN", "program": "our DFT code", "energy_above_hull_meV_per_atom": 79, "magnetic_order": "none"}, "notes_on_the_results": {"notes": ["No conductivity was calculated, since the Boltzmann equation needs every phonon to be real.", "There are imaginary modes at 6 of the 6 wavevectors that were calculated. The lowest calculated mode is 89i cm⁻¹ at Γ. It has 76% of its kinetic energy on O, 13% on Ag and 11% on Mo. O moves furthest. So the crystal would distort at 0 K, unless zero-point motion prevents it. Heat can make such a structure stable, which harmonic phonons can't show.", "The remaining notes are on the crystal's structure and ground state.", "The crystal's relaxation moved far from the starting structure."]}, "run_times": {"this_property": ["Our DFT code, r²SCAN single point (16 atoms, 128 k-points): 14 s on 4 vCPUs (AMD EPYC).", "Our DFT code, r²SCAN single point, 122 runs: from 8 s (16 atoms, 128 k-points) to 41 s (32 atoms, 64 k-points) on 16 vCPUs, summing to 52 min.", "Our DFT code, r²SCAN DFPT permittivity and Born charges with their ground state (16 atoms, 84 k-points, further k-points of its own for the field's response): 34 s on 16 vCPUs (AMD EPYC).", "phonopy, phonon spectrum and thermal properties from given force constants (16 atoms): 13 s on 4 vCPUs (Intel Xeon).", "phonopy, phonon density of states from given force constants (16 atoms): 6 s on 4 vCPUs (Intel Xeon).", "Together these used 14 vCPU-hours."]}}